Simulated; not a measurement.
{"formula": "AgCu4F8", "space_group": "C2/m", "property": "band gap", "method": {"name": "HSE06, without phonons or spin–orbit coupling", "program": "The DFT code, with its own PAW data", "known_error": "In our tests on 44 magnetic insulators of 3d metals, HSE06 missed the measured gap, mostly an edge of absorption, by 0.7 eV on average, and was usually too wide."}, "notes": ["The remaining notes are on the crystal's structure and ground state.", "Without a U, r²SCAN can turn an insulating oxide or halide with moments into a metal.", "r²SCAN can give a metal moments that are too large, or that the real one lacks, and can choose the wrong order."], "caution": "The crystal's structure or ground state is in some doubt; see the notes after the results.", "values": {"band_gap_eV": 0.16, "gap_type": null, "least_direct_gap_eV": null, "sizes_of_the_largest_moments_within_atomic_spheres_μB": {"Cu": 0.7}}, "structure": {"cell": {"a": 11.123, "b": 5.921, "c": 7.401, "beta": 128.03}, "sites": [["Ag", "2a", 0, 0, 0], ["Cu", "4h", 0, 0.2531, 0.5], ["Cu", "4i", 0.2672, 0, 0.0067], ["F", "4i", 0.0094, 0, 0.338], ["F", "4i", 0.492, 0, 0.6668], ["F", "8j", 0.2315, 0.2419, 0.1558]], "relaxed_in": "r²SCAN", "starting_structure": "a calculated one from the Alexandria database"}, "ground_state": {"method": "r²SCAN", "program": "dft", "energy_above_hull_meV_per_atom": 128, "band_gap_eV": 0.0, "magnetic_order": "ferromagnetic", "kind_of_order_is_decided_in_this_method": false}, "notes_on_the_results": {"notes": ["By itself the majority spin has a gap of 4.42 eV, and the minority spin one of 0.16.", "The band edges were sought over the whole zone, but the least direct gap wasn't.", "HSE06's state is the lowest that the DFT code found in a search among other orbitals, spin states and valences, in the ground state's cell and magnetic order.", "It lies 0.6 meV per atom below the state that HSE06 reaches without a search, which over the whole zone has no gap, or one under 0.05 eV.", "So the result hangs on a very small difference in energy.", "Its electrons have less symmetry than the structure, which wasn't relaxed in that state.", "A distortion would probably widen the gap.", "The search can miss a lower state, and doesn't try orders of the charges or orbitals that need a larger cell.", "The gap is from a k-mesh of 75 points, and changes by under 1% on one of 196.", "The remaining notes are on the crystal's structure and ground state.", "The magnetic order is undecided, since the lowest states are too close to rank with confidence.", "The ground state's Fermi level lies about 0.1 eV above a gap of about 1.0 eV, with 1 electron between them for every 13 atoms."]}, "run_times": {"this_property": ["HSE06 single point (13 atoms, 75 k-points, spin-polarised): 57 s on 16 vCPUs (Intel Xeon).", "HSE06 search for a lower state of the electrons (13 atoms, 75 k-points, spin-polarised): 13 min on 16 vCPUs (Intel Xeon).", "HSE06 single point with a search for the band edges (13 atoms, 75 k-points, spin-polarised): 53 s on 16 vCPUs (Intel Xeon).", "HSE06 single point with a search for the band edges, on a denser k-mesh (13 atoms, 196 k-points, spin-polarised): 2.9 min on 16 vCPUs (Intel Xeon).", "HSE06 single point, repeated for the band edges of the state without a search (13 atoms, 75 k-points, spin-polarised): 2.9 min on 16 vCPUs (Intel Xeon).", "HSE06 single point for the band edges of the state without a search (13 atoms, 75 k-points, spin-polarised): 92 s on 16 vCPUs (Intel Xeon).", "Together these used 6.0 vCPU-hours."]}}